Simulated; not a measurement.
{"formula": "PbMgF4", "space_group": "Cmc2_1", "property": "refractive index and optical absorption", "method": {"name": "r²SCAN by independent particles, moved to HSE06's gap, without excitons, local fields, phonons or spin–orbit coupling", "program": "dft", "known_error": "In our tests on 54 crystals with direct gaps over 1.2 eV, it missed the refractive index measured below the gap by 3% on average, while Abbe numbers were about a quarter too high, and absorption near the edge was often only half the measured."}, "notes": ["If p, d or f levels of Pb form a band edge, spin–orbit coupling mixes them, which can shrink the spread between polarisations.", "The onsets share the error of HSE06's gap. In our tests on ten halides of Tl or Pb, HSE06 without spin–orbit coupling missed the measured gap by 0.3 eV on average, either way.", "In our tests on five halides of Tl or Pb, HSE06's gap with the coupling was 0.4 to 1.0 eV narrower than the measured one.", "Coordinates of k are in the reciprocal axes of the conventional cell.", "The remaining notes are on the crystal's structure and ground state.", "Without spin–orbit coupling, the gap in r²SCAN of a halide of Tl or Pb is typically about 10% too narrow.", "With spin–orbit coupling a gap in r²SCAN is usually too narrow, so it needn't be nearer the real one than the gap without."], "caution": "Some of these results are doubtful; see the notes after them.", "structure": {"cell": {"a": 4.011, "b": 14.451, "c": 5.6}, "sites": [["Pb", "4a", 0, 0.1583, 0], ["Mg", "4a", 0, 0.4146, 0.0378], ["F", "4a", 0, 0.0907, 0.5432], ["F", "4a", 0, 0.2981, 0.2381], ["F", "4a", 0, 0.3296, 0.7625], ["F", "4a", 0, 0.4711, 0.3589]], "relaxed_in": "r²SCAN", "starting_structure": "a calculated one, made by putting other elements into a structure from the Materials Project or the Crystallography Open Database and relaxing it with the learned potential PET-OMat"}, "values": {"refractive_index_at_long_wavelengths": 1.66, "electronic_permittivity": 2.75, "refractive_index_at_589_nm": 1.68, "refractive_index_at_589_nm_by_polarisation": {"along a": 1.68, "along b": 1.66, "along c": 1.69}, "birefringence_at_long_wavelengths": 0.027, "birefringence_at_589_nm": 0.028, "abbe_number": 46, "onset_of_direct_absorption_at_1_per_μm_eV": 6.47, "onset_above_band_gap_eV": 0.11, "onset_of_direct_absorption_at_10_per_μm_eV": 6.7, "direct_absorption_at_589_nm_per_μm": 0, "efficiency_of_an_ideal_solar_cell_0.5_μm_thick_by_direct_absorption_percent": 0.0}, "ground_state": {"method": "r²SCAN", "program": "dft", "energy_above_hull_meV_per_atom": 11, "magnetic_order": "none"}, "notes_on_the_results": {"notes": ["Every transition is moved up by 0.95 eV, which makes the least direct gap 6.47 eV, as in HSE06. The band gap in HSE06 is 6.36 eV, and without phonons nothing is absorbed between the two.", "The transition across r²SCAN's least direct gap, at a point near k = (0, 0.99, 0.38), is allowed: its Kane energy 2|p|²/m is 2.09 eV, as a mean over polarisations (0.00 along a, 0.00 along b and 6.3 along c).", "Some polarisation reaches 1 per μm at 6.47 eV, and at 6.95 eV all of them do, a spread of 0.48 eV. By axis, it is first reached at 6.95 eV along a, 6.61 eV along b and 6.47 eV along c.", "Up to 13 eV, the mean ε₂, smoothed by 0.1 eV, has peaks of 3.6 at 7.4 eV, 4.8 at 8.5 eV and 3.9 at 9.5 eV.", "Spin–orbit coupling, which is left out, narrows the least direct gap by 0.45 eV, and may move the onsets by as much."]}, "run_times": {"this_property": ["HSE06 single point with band energies (12 atoms, 36 k-points, bands at 6 k-points): 26 s on 16 vCPUs (Intel Xeon).", "r²SCAN single point with independent-particle optics (12 atoms, 135 k-points, 91 bands, k·p interpolation between the k-points): 36 s on 4 vCPUs (AMD EPYC).", "r²SCAN single point with independent-particle optics (12 atoms, 135 k-points, 1 k-point for the optics, 25 empty bands): 40 s on 4 vCPUs (Intel Xeon).", "Together these used 12 vCPU-minutes."]}}